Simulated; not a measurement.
{"formula": "Sc4GaSnO", "space_group": "Cmcm", "property": "Bader charges", "method": {"name": "r²SCAN, with Bader's analysis of the density", "program": "our DFT code", "known_error": "In our tests on over 100 crystals, our DFT code's and VASP's mean charges of an element differed by 0.01 e in the median, and by about 0.3 e at most, in perchlorates, where our DFT code's match a calculation with all the electrons."}, "notes": ["Sites are numbered by element in the order of the structure's list, and are given only where an element's atoms differ by 0.05 e or more.", "A Bader charge is not an oxidation state: in a salt it's usually smaller, and in an alloy it also counts how the atoms share the space.", "Our own script averages the atoms' charges, and gives any maximum of the density on a bond between two like atoms of a non-metal or metalloid to those atoms.", "Electrons between the atoms, as in an electride, count as an atom's unless the density has a maximum there.", "The values leave out spin–orbit coupling."], "caution": "The crystal's structure or ground state is in some doubt; see the notes after the results.", "structure": {"cell": {"a": 5.994, "b": 15.123, "c": 6.002}, "sites": [["Sc", "4c", 0, 0.0762, 0.25], ["Sc", "4c", 0, 0.4115, 0.25], ["Sc", "8d", 0.25, 0.25, 0], ["Ga", "4c", 0, 0.8859, 0.25], ["Sn", "4c", 0, 0.6062, 0.25], ["O", "4c", 0, 0.2516, 0.25]], "relaxed_in": "r²SCAN", "starting_structure": "a calculated one from the Alexandria database"}, "values": {"mean_charges_e": {"Sc": 1.47, "Ga": -2.19, "Sn": -2.17, "O": -1.53}, "charges_of_unlike_sites_e": {"Sc1": 1.5, "Sc2": 1.48, "Sc3": 1.45}, "mean_basin_volumes_Å3": {"Sc": 12.4, "Ga": 35.0, "Sn": 39.2, "O": 12.1}}, "ground_state": {"method": "r²SCAN", "program": "our DFT code", "energy_above_hull_meV_per_atom": 65, "magnetic_order": "ferromagnetic"}, "notes_on_the_results": {"notes": ["The remaining notes are on the crystal's structure and ground state.", "DFT often gives a metal weak moments that the real one lacks, so this one's may not be real."]}, "run_times": {"this_property": ["Our DFT code, r²SCAN single point with Bader charges (14 atoms, 320 k-points, spin-polarised): 55 s on 16 vCPUs (Intel Xeon)."]}}